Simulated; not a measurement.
{"formula": "LiMgVO4", "space_group": "Cmcm", "property": "relaxed structure and ground state", "method": {"name": "PBE+D3", "program": "dft", "in_general": "The crystal is relaxed with density functional theory in a plane-wave PAW code, using PBE+D3, with spin. That is PBE, a GGA functional, with the D3(BJ) correction for dispersion forces. DFT starts from a learned potential's guess (PET-MAD or PET-OMat) where that lies near the starting structure, and from the starting structure too where the guess goes far. A few collinear magnetic orders are tried wherever a moment survives, and the relaxation keeps the starting symmetry unless such an order lowers it. All this is at 0 K, for perfectly ordered crystals, without zero-point energy, spin–orbit coupling or a Hubbard U."}, "structure": {"cell": {"a": 5.63, "b": 8.582, "c": 6.216}, "sites": [["Li", "4c", 0, 0.3384, 0.25], ["Mg", "4a", 0, 0, 0], ["V", "4c", 0, 0.6451, 0.25], ["O", "8f", 0, 0.2415, 0.5283], ["O", "8g", 0.245, 0.5187, 0.25]], "relaxed_in": "PBE+D3", "starting_structure": "a measured one from the Crystallography Open Database", "before_relaxation": {"space_group": "Cmcm", "cell": {"a": 5.628, "b": 8.612, "c": 6.238}, "sites": [["Li", "4c", 0, 0.3359, 0.25], ["Mg", "4a", 0, 0, 0], ["V", "4c", 0, 0.649, 0.25], ["O", "8f", 0, 0.2416, 0.5314], ["O", "8g", 0.2474, 0.5191, 0.25]]}}, "values": {"volume_Å3_per_atom": 10.73, "density_g_per_cm3": 3.23, "formation_energy_eV_per_atom": -2.563, "band_gap_eV": 3.36, "least_direct_gap_eV": 3.54, "magnetic_order": "none"}, "measured": ["Measured at 293 K: a = 5.628 Å, b = 8.612 Å and c = 6.238 Å (European Journal of Solid State and Inorganic Chemistry 25, 609, 1988; COD 4030193). The relaxed volume is 0.7% smaller. In the measured cell, the relaxed fractional coordinates put every atom within 0.04 Å of its measured place."], "notes_on_the_results": {"notes": ["Relaxed LiMgVO₄: space group Cmcm, 14 atoms in the primitive cell, 10.73 Å³ per atom, 3.23 g/cm³", "Neighbours: Li has 4 O (2 at 1.92 and 2 at 2.07 Å) [LiO₄, with angles of 83, 109 and 129°]. Mg has 6 O (2 at 2.08 and 4 at 2.12 Å) [MgO₆ octahedron, angles 85 to 95°]. V has 4 O (2 at 1.69 and 2 at 1.76 Å) [VO₄ tetrahedron, angles 104 to 111°]. O1 has 1 V at 1.69 Å, 1 Li at 1.92 Å and 1 Mg at 2.08 Å. O2 has 1 V at 1.76 Å, 1 Li at 2.07 Å and 2 Mg at 2.12 Å. The shortest Li–V distance is 2.63 Å, Mg–Mg 3.11 Å, Li–Mg 3.29 Å, Mg–V 3.42 Å and V–V 3.98 Å.", "Formation energy: −2.563 eV per atom, from bcc Li (space group Im-3m), hcp Mg (space group P6_3/mmc), bcc V (space group Im-3m) and O₂ molecules.", "Magnetism: no moments survive from a start with parallel spins.", "Band gap (PBE+D3): 3.36 eV, indirect, from the zone-boundary point k = (0, 1, 0) to Γ. The least direct gap is 3.54 eV, at a point near k = (0, 0.78, 0). Here k is in the reciprocal axes of the conventional cell."]}, "run_times": {"this_calculation": ["PBE+D3 single point, 2 runs (14 atoms): 5 s (60 k-points, spin-polarised) and 7 s (288 k-points) on 4 vCPUs (AMD EPYC).", "PBE+D3 relaxation (14 atoms, 60 k-points, 6 steps): 7 s on 4 vCPUs (AMD EPYC).", "PBE+D3 single point with band energies, 2 runs (14 atoms, 60 k-points): 4 s (bands at 15 k-points) and 6 s (bands at 91 k-points) on 4 vCPUs (AMD EPYC).", "s-dftd3, D3 dispersion energies at several volumes (14 atoms): 1 s on 4 vCPUs (AMD EPYC).", "Together these used 2.0 vCPU-minutes."]}}